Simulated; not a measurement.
{"formula": "MgSiO3", "space_group": "P2_1/c", "property": "relaxed structure and formation energy", "method": {"name": "r²SCAN", "program": "dft", "known_error": "On oxides and halides in our tests, it missed measured formation enthalpies by 0.07 eV per atom and volumes by 1% on average. Its competing phases and elements may have used one too. Put on one zero, their energies agreed within 0.13 meV per atom in nine of ten, but about one magnetic run in fifty ended in another state."}, "notes": ["A learned potential took the relaxation's first steps, and DFT finished it. No distortion of lower symmetry was looked for, except any that an order of spins or orbitals brings, so the crystal may be unstable against one.", "The hull is built from a list of measured and predicted phases of these elements, in the same method. Most of those were relaxed by a learned potential and then loosely by DFT, which in a few left the potential's cell as it was.", "A label such as Mg1 counts that element's sites, in the structure's order.", "The formation energy is relative to hcp Mg, diamond Si and O₂ molecules.", "The gap in r²SCAN is typically 20 to 30% too narrow, by our tests."], "structure": {"cell": {"a": 9.375, "b": 8.81, "c": 5.166, "beta": 103.28}, "sites": [["Mg", "4e", 0.2441, 0.0127, 0.4573], ["Mg", "4e", 0.2489, 0.6536, 0.4652], ["Si", "4e", 0.0536, 0.1629, 0.825], ["Si", "4e", 0.4567, 0.159, 0.2527], ["O", "4e", 0.1057, 0.193, 0.1543], ["O", "4e", 0.1239, 0.6604, 0.7474], ["O", "4e", 0.1344, 0.0176, 0.7447], ["O", "4e", 0.3665, 0.6604, 0.1797], ["O", "4e", 0.3769, 0.5009, 0.6979], ["O", "4e", 0.3938, 0.2185, 0.5115]], "relaxed_in": "r²SCAN", "before_relaxation": {"source": "a measured one from the Crystallography Open Database", "space_group": "P2_1/c", "cell": {"a": 9.376, "b": 8.822, "c": 5.175, "beta": 103.26}, "sites": [["Mg", "4e", 0.2434, 0.0121, 0.4592], ["Mg", "4e", 0.251, 0.6534, 0.4697], ["Si", "4e", 0.0528, 0.1623, 0.8266], ["Si", "4e", 0.4538, 0.1604, 0.2517], ["O", "4e", 0.1042, 0.195, 0.1559], ["O", "4e", 0.1253, 0.6621, 0.7534], ["O", "4e", 0.1371, 0.0236, 0.7385], ["O", "4e", 0.3691, 0.6591, 0.1812], ["O", "4e", 0.3749, 0.5006, 0.6957], ["O", "4e", 0.3956, 0.219, 0.5078]]}}, "values": {"formation_energy_eV_per_atom": -3.069, "energy_above_hull_meV_per_atom": 0, "cohesive_energy_eV_per_atom": 6.05, "band_gap_eV": 5.64, "gap_is_direct": true, "least_direct_gap_eV": 5.64, "density_g_per_cm3": 3.21, "volume_Å3_per_atom": 10.38, "magnetic_order": "none", "dimensions_of_bonding": 3, "is_polar": false, "nearest_neighbours_Å": {"Si–O": 1.59, "Mg–O": 1.99}, "neighbours": {"Mg1": "6 O at 1.99 to 2.39 Å [MgO₆ octahedron, uneven bonds, angles 71 to 108°]", "Mg2": "6 O at 2.01 to 2.17 Å [MgO₆ octahedron, angles 81 to 97°]", "Si1 and Si2": "4 O at 1.59 to 1.68 Å [SiO₄ tetrahedron, angles 101 to 118°]", "O1 and O6": "2 Si at 1.65 to 1.68 Å (127 to 133° apart) and 1 Mg at 2.27 to 2.39 Å", "O2 and O4": "1 Si at 1.61 to 1.62 Å and 3 Mg at 2.03 to 2.17 Å", "O3 and O5": "1 Si at 1.59 Å and 2 Mg at 1.99 to 2.04 Å"}, "shortest_distances_of_other_pairs_Å": {"Mg–Si": 2.78, "Mg–Mg": 2.94, "Si–Si": 3.0}, "lowest_mixture_of_other_formulas": [{"formula": "Mg2SiO4", "space_group": "Pnma", "share_of_atoms": 0.7, "formation_energy_eV_per_atom": -3.079, "structure_is_from": "the Materials Project"}, {"formula": "SiO2", "space_group": "P3_221", "share_of_atoms": 0.3, "formation_energy_eV_per_atom": -3.021, "structure_is_from": "the Materials Project"}], "energy_above_that_mixture_meV_per_atom": -7}, "measured": ["Measured at an unlisted temperature: a = 9.376 Å, b = 8.822 Å, c = 5.175 Å and β = 103.26° (Kanzaki and Xue, Journal of Mineralogical and Petrological Sciences 112, 359, 2017; COD 1548551). The relaxed volume is 0.3% smaller. In the measured cell, the relaxed fractional coordinates put every atom within 0.07 Å of its measured place.", "The measured enthalpy of formation is −3.203 eV per atom, at 298 K, from a table of assessed values, taken here to be of the form with space group P2_1/c (assessed by Robie and Hemingway, U.S. Geological Survey Bulletin 2131, 1995).", "The measured bulk modulus is 108.5 ± 6.4 GPa, at room temperature, by x-ray diffraction under pressure (Shinmei et al., American Mineralogist, 1999).", "The measured standard entropy is 13.58 J/(K·mol of atoms), at 298 K (assessed by Robie and Hemingway, U.S. Geological Survey Bulletin 2131, 1995).", "The measured mean linear thermal expansion is 9.97 × 10⁻⁶/K, from 293 to 1,094 K, by x-ray diffraction, on a powder (Hugh-Jones, American Mineralogist, 1997).", "A measured enthalpy of formation is usually for about 298 K, and from the elements in their standard states. It includes zero-point motion and the heat that the compound and its elements take up from 0 K, which a calculated formation energy leaves out.", "Measured on MgSiO3 (enstatite, Pbca): band gap 8.8 eV (300 K, normal-incidence specular reflectance).", "Measured: density 3.18 g/cm³ (monoclinic).", "Measured: density 3.18 g/cm³ (clinoenstatite, 293 K).", "Measured: density 3.192 g/cm³ (monoclinic pyroxene (clinoenstatite)).", "Measured: formation enthalpy -1548.5 kJ/mol (clinoenstatite, 298 K).", "Measured: formation enthalpy -1550 kJ/mol (298 K, Kubaschewski's thermochemical tables).", "Measured: volume 10.41 Å³/atom (diffraction).", "Measured: volume 10.46 Å³/atom (diffraction).", "Measured: volume 10.45 Å³/atom (diffraction)."], "notes_on_the_results": {"notes": ["Through its 6 O, Mg1 shares edges with 3 Mg and 1 Si, and corners with 6 Si. Through its 6 O, Mg2 shares edges with 5 Mg, and corners with 6 Si. Through its 4 O, Si1 shares corners with 7 Mg and 2 Si (Si–O–Si 127°). Through its 4 O, Si2 shares an edge with 1 Mg, and corners with 5 Mg and 2 Si (Si–O–Si 133°).", "Another structure of this formula, a measured one (COD 9001593) in space group Pbca, lies 1 meV per atom above the crystal, which counts as a tie, and has nearly the same volume.", "The relaxed crystal is itself among the listed phases, one from the Materials Project, and the Materials Project or the COD lists a sample in its space group.", "No moments survive from a start with parallel spins.", "The band gap is direct, at Γ."]}, "run_times": {"relaxation_and_ground_state": ["The learned potential PET-MAD, first guess at the structure, which DFT may not use (40 atoms): 15 s on 4 vCPUs (AMD EPYC).", "r²SCAN single point, 2 runs (40 atoms): 59 s (96 k-points) and 70 s (24 k-points, spin-polarised) on 4 vCPUs.", "r²SCAN relaxation (40 atoms, 24 k-points, 5 steps): 9 s on 16 vCPUs (AMD EPYC).", "r²SCAN single point with band energies (40 atoms, 24 k-points, bands at 66 k-points): 50 s on 16 vCPUs (Intel Xeon).", "r²SCAN single point with band energies (40 atoms, 24 k-points, bands at 5 k-points): 35 s on 4 vCPUs (Intel Xeon Platinum 8259CL).", "Together these used 28 vCPU-minutes."]}}